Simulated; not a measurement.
{"material": "amorphous Ga₂₈Te₆₆Se₆", "nominal_atomic_percent": {"Ga": 28.0, "Se": 6.0, "Te": 66.0}, "how_its_cells_were_made": "A learned potential (a NEP) cooled 6 melts of about 100 atoms (starting temperature 1200 K) at 0.7 K/ps, under 0.3 GPa, and another, PET-MAD, annealed them. VASP, in r²SCAN+rVV10 without spin, then relaxed each glass's atoms and volume at 0 K. The melts were cooled under a load, which was chosen to bring six trial glasses near their measured densities. So fast a quench leaves more disorder than a real glass has, and the composition may really crystallise or unmix.", "cells": 6, "density": {"method": "The volume that VASP's r²SCAN+rVV10 gave after the learned potential's quench.", "known_error": "It was about 4% under the measured density in 32 chalcogenide glasses and films.", "g_per_cm3": 5.37}, "thermal_conductivity": {"method": "Calculated by the harmonic theory of Allen and Feldman, in r²SCAN+rVV10 without spin, by our plane-wave PAW DFT code. That relaxed each cell's atoms again at its volume, to 0.003 eV/Å, and found its force constants by perturbation theory, at 420 eV and Γ. They were interpolated to 4×4×4 wavevectors. The long-ranged forces of the Born charges are left out in every cell, where the filled and empty levels at that k-point, which may be a defect's, lie within 0.5 eV, and the levels there are smeared by 0.05 eV. A mode's diffusivity sums its couplings to the others by the heat flux, and we gave that sum's delta function a Gaussian's standard deviation of 0.31 to 0.32 meV, which is four spacings of the lower half of the modes. The modes have Bose–Einstein statistics, and the structure is frozen at every temperature. Anharmonicity, the long free paths of sound waves, any electrons' heat and a film's interfaces are left out.", "known_error": "It usually reads low, and it failed its check on changes. For about 35 chalcogenide glasses and films at room temperature, it gave a median of about 0.75 of the measured value, and 0.6 to 1.15 for eight in ten. Most bulk selenides read about 0.7, as did Ge₂Sb₂Te₅, the best-measured film, while one laboratory's films and two Te-rich glasses mostly read high. It followed the changes among bulk Ge–Ga–Se glasses, but among like tellurides it did worse than assuming none. Other temperatures are unchecked, and many such glasses soften or crystallise below 600 K.", "numerical_tests": "In tests on about ten chalcogenide cells, another k-point moved the value at 300 K by up to 4%, and the recommended 500 eV by about 1% at most. Leaving out the Born charges' forces lowered it by 2 to 6%. VASP's force constants, with our own sum, gave 7% more in one cell. Twice the atoms moved GeSe₂'s by −1 ± 3%.", "cautions": ["Some of these results are doubtful; see the notes after them."], "at_300_k_w_per_m_k": 0.132, "its_standard_error_over_the_cells": 0.002, "by_cell_at_300_k_w_per_m_k": {"1": 0.135, "2": 0.124, "3": 0.139, "4": 0.137, "5": 0.13, "6": 0.127}, "thermal_diffusivity_at_300_k_mm2_per_s": 0.11, "by_temperature_w_per_m_k": {"100 K": 0.124, "150 K": 0.129, "200 K": 0.13, "250 K": 0.131, "300 K": 0.132, "400 K": 0.132, "500 K": 0.133, "600 K": 0.133}, "notes_on_the_results": {"cautions": ["In cell 1, some interpolated modes away from Γ are imaginary, and are left out."]}}, "minimum_thermal_conductivity": {"method": "Cahill and Pohl's formula, for comparison, with the speeds of sound from Voigt's averages of VASP's r²SCAN+rVV10 elastic constants. For those a learned potential proposed how the ions follow a strain.", "known_error": "It reads high. For about 35 chalcogenides, the value at 300 K was a median 1.3 times the measured one, and 1.1 to 2.1 for eight in ten. Such cells' Young's moduli average about 14% under the measured ones, so the speeds are probably a little low.", "longitudinal_and_transverse_speeds_km_per_s": [2.39, 1.31], "at_300_k_w_per_m_k": 0.26, "at_high_temperature_w_per_m_k": 0.27}, "thermodynamics": {"method": "Our harmonic sums over the same r²SCAN+rVV10 modes of our DFT code, at constant volume.", "known_error": "They weren't checked against measurements. They leave out anharmonicity, expansion, the glass transition and the configurational entropy.", "heat_capacity_j_per_g_k": {"100 K": 0.179, "150 K": 0.203, "200 K": 0.214, "250 K": 0.219, "300 K": 0.222, "400 K": 0.226, "500 K": 0.227, "600 K": 0.228}, "vibrational_entropy_at_300_k_j_per_k_and_mole_of_atoms": 45.6, "zero_point_energy_mev_per_atom": 21.3}, "vibrations": {"method": "Our sums over the same harmonic r²SCAN+rVV10 modes and Allen–Feldman diffusivities of our DFT code, with the cells pooled. A participation ratio is 1 where all atoms share a mode's energy equally.", "known_error": "They weren't checked against measurements. In four cells of various glasses, VASP's wavenumbers agreed within about 5 cm⁻¹ (root mean square). So small a cell describes the lowest band poorly, and overstates a localised mode's participation ratio.", "columns": ["per cent of the modes", "their mean diffusivity in mm²/s", "per cent of the conductivity at 300 K", "their mean participation ratio at Γ"], "by_wavenumber_per_cm": {"0 to 20": [2.3, 0.564, 12.2, 0.34], "20 to 40": [10.0, 0.286, 26.7, 0.43], "40 to 60": [14.3, 0.189, 25.2, 0.46], "60 to 80": [15.2, 0.134, 19.0, 0.48], "80 to 100": [10.0, 0.086, 7.9, 0.37], "100 to 120": [5.5, 0.037, 1.9, 0.18], "120 to 140": [8.1, 0.032, 2.4, 0.19], "140 to 160": [5.8, 0.018, 0.9, 0.12], "160 to 180": [6.8, 0.016, 0.9, 0.1], "180 to 200": [6.5, 0.017, 0.9, 0.1], "200 to 220": [7.3, 0.023, 1.4, 0.13], "220 to 240": [5.0, 0.013, 0.6, 0.08], "240 to 260": [2.6, 0.004, 0.1, 0.05], "260 to 280": [0.7, 0.0, 0.0, 0.03], "280 to 300": [0.1, 0.0, 0.0, 0.03]}}, "run_times": ["r²SCAN+rVV10 relaxation, perturbation theory and Allen–Feldman sums in our DFT code, 6 runs (100 atoms): 3,962 to 4,667 s each on 16 vCPUs (AMD EPYC)."]}